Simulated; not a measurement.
{"formula": "Lu2GeO5", "space_group": "Pnma", "property": "band gap", "method": {"name": "HSE06, without phonons or spin–orbit coupling, but for the values that name the coupling", "program": "dft", "known_error": "In our tests on crystals other than halides to which it gave 4 to 6 eV, HSE06 missed 14 measured band gaps by 0.4 eV on average, nearly always too narrow, and 28 edges of absorption by as much, either way."}, "notes": ["HSE06's band edges were sought on its k-mesh, at points where the ground state's bands lie at or near their edges, and where its own levels pointed to a narrower gap. So a place that symmetry doesn't fix is usually taken from those bands, and is only rough.", "Coordinates of k are in the reciprocal axes of the conventional cell."], "caution": "The crystal's structure or ground state is in some doubt; see the notes after the results.", "values": {"band_gap_eV": 5.26, "gap_type": "indirect", "valence_top_at": "near k = (0, 0.38, 0)", "conduction_bottom_at": "Γ", "least_direct_gap_eV": 5.55, "least_direct_gap_at": "Γ", "band_gap_with_spin_orbit_eV": 5.2}, "structure": {"cell": {"a": 10.075, "b": 3.62, "c": 10.929}, "sites": [["Lu", "4c", 0.1124, 0.25, 0.2208], ["Lu", "4c", 0.136, 0.25, 0.5545], ["Ge", "4c", 0.173, 0.25, 0.8793], ["O", "4c", 0.004, 0.25, 0.8471], ["O", "4c", 0.2242, 0.25, 0.038], ["O", "4c", 0.2544, 0.25, 0.7298], ["O", "4c", 0.2691, 0.25, 0.3815], ["O", "4c", 0.493, 0.25, 0.1061]], "relaxed_in": "r²SCAN", "starting_structure": "a calculated one from the Materials Project"}, "ground_state": {"method": "r²SCAN", "program": "dft", "energy_above_hull_meV_per_atom": 18, "band_gap_eV": 4.04, "magnetic_order": "none"}, "notes_on_the_results": {"notes": ["The gap with spin–orbit coupling is HSE06's, less the 0.06 eV that the coupling takes from the gap in r²SCAN on this structure.", "The remaining notes are on the crystal's structure and ground state.", "Another structure of this formula, one from the Materials Project in space group P2_1/c, lies 5 meV per atom below the crystal."]}, "run_times": {"this_property": ["HSE06 single point with band energies (32 atoms, 12 k-points, bands at 5 k-points): 43 s on 16 vCPUs (AMD EPYC).", "r²SCAN+SOC single point with band energies (32 atoms, 32 k-points, with a search for the band edges over many further k-points): 43 s on 16 vCPUs (AMD EPYC).", "Together these used 23 vCPU-minutes.", "Of these, the runs added for a study of the band edges with spin–orbit coupling (methods run: r²SCAN+SOC) used 11 vCPU-minutes.", "A calculation may also rest on runs that weren't added for it."]}}